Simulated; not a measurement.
{"formula": "BaSr7Mn2Ti6O24", "space_group": "Amm2", "property": "band gap and magnetic moments under pressure", "method": {"name": "r²SCAN+U (U = 1.7 eV on Mn and 1.4 eV on Ti), from cells of slightly less and more volume with the shape and atoms relaxed, at 0 K", "program": "dft", "known_error": "In our tests of r²SCAN on nine mostly stiff crystals without moments, the gap's dE/d ln V was on average 1.0 eV from the measured one and its dE/dP 7 meV per GPa, though a soft crystal's error per GPa can be many times that, and those tests say nothing of a magnet's slopes."}, "notes": ["The remaining notes are on the crystal's structure and ground state.", "In our tests on oxides, the gap in r²SCAN with a U missed measured ones by 0.5 eV on average, and was about as often too wide as too narrow.", "r²SCAN+U can choose the wrong magnetic order, or give one to a crystal that really has none."], "caution": "Some of these results are doubtful; see the notes after them.", "structure": {"cell": {"a": 7.797, "b": 11.012, "c": 11.011}, "sites": [["Ba", "2a", 0, 0, 0.0005], ["Sr", "2a", 0, 0, 0.495], ["Sr", "2b", 0.5, 0, 0.0014], ["Sr", "2b", 0.5, 0, 0.4947], ["Sr", "4d", 0, 0.2466, 0.2474], ["Sr", "4e", 0.5, 0.2469, 0.2473], ["Mn", "4c", 0.2516, 0, 0.2486], ["Ti", "4c", 0.2512, 0, 0.7465], ["Ti", "8f", 0.2512, 0.2482, 0.4969], ["O", "2a", 0, 0, 0.2535], ["O", "2a", 0, 0, 0.7459], ["O", "2b", 0.5, 0, 0.2486], ["O", "2b", 0.5, 0, 0.7459], ["O", "4d", 0, 0.2468, 0.4973], ["O", "4e", 0.5, 0.2486, 0.4991], ["O", "8f", 0.252, 0.1222, 0.3715], ["O", "8f", 0.2502, 0.1249, 0.6221], ["O", "8f", 0.2529, 0.1242, 0.1275], ["O", "8f", 0.254, 0.1271, 0.8722]], "relaxed_in": "r²SCAN+U (U = 1.7 eV on Mn and 1.4 eV on Ti)", "starting_structure": "a calculated one from the Materials Project"}, "values": {"gap_slope_with_pressure_meV_per_GPa": null, "gap_slope_with_log_volume_eV": null, "least_direct_gap_slope_with_log_volume_eV": null, "log_moment_slope_with_log_volume": 0.47, "hydrostatic_bulk_modulus_GPa": 182}, "ground_state": {"method": "r²SCAN+U", "program": "dft", "energy_above_hull_meV_per_atom": 15, "band_gap_eV": 1.17, "magnetic_order": "antiferromagnetic"}, "notes_on_the_results": {"notes": ["With 2% less and more volume (steps of 0.02 in ln V), and the shape and atoms relaxed, in the same magnetic order, the pressure changes by +3.88 and −3.40 GPa, which is a bulk modulus of 182 GPa. Each 1% of volume changes a by 0.32%, b by 0.33% and c by 0.34%.", "The r²SCAN+U gap changes by +104 meV when squeezed and by −75 meV when stretched. Those make no single slope. The squeezed side alone gives a dE/d ln V of −5.22 eV and the stretched side −3.73, and neither counts as a result.", "The least direct gap is given no slope, since the cell folds the bands of a smaller one.", "The integral of the spin density's size, which is 0.17 μB per atom, changes by −0.93% when squeezed and by +0.93% when stretched, so d ln m/d ln V is 0.47."]}, "run_times": {"this_property": ["r²SCAN+U relaxation in a fixed cell, 6 runs (80 atoms, 54 k-points, spin-polarised): from 4.7 min (6 steps) to 17 min (7 steps) on 16 vCPUs, summing to 53 min.", "r²SCAN+U single point with band energies, 3 runs (80 atoms, 54 k-points, bands at 19 k-points, spin-polarised): 3.0 to 4.2 min each on 16 vCPUs (Intel Xeon), summing to 10 min.", "Together these used 17 vCPU-hours."]}}